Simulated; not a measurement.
{"formula": "Tl2AgInF6", "space_group": "Fm-3m", "property": "electric field gradients and quadrupole couplings", "method": {"name": "r²SCAN", "program": "dft", "known_error": "In our tests on 74 crystals, 83 quadrupole couplings of various elements lay typically 10% from the measured ones, and within 25% four times in five, though small ones can be far off."}, "notes": ["The gradients are for atoms at rest. Vzz is the tensor's principal value of largest size.", "Spin–orbit coupling is left out, which can move the gradients at and beside Tl and In. In our tests it moved some heavy elements' by next to nothing, and Bi's in Bi₂Se₃ by over half.", "The remaining notes are on the crystal's structure and ground state.", "r²SCAN puts Cu's and Ag's filled d levels too high, so such a compound's gap is typically 1 to 2 eV too narrow, and can close.", "With spin–orbit coupling a gap in r²SCAN is usually too narrow, so it needn't be nearer the real one than the gap without."], "structure": {"cell": {"a": 8.891}, "sites": [["Tl", "8c", 0.25, 0.25, 0.25], ["Ag", "4a", 0, 0, 0], ["In", "4b", 0.5, 0.5, 0.5], ["F", "24e", 0.267, 0, 0]], "relaxed_in": "r²SCAN", "starting_structure": "a calculated one from the Alexandria database"}, "values": {"sites": {"Tl": {"Vzz_1e21_V_per_m2": 0.0}, "Ag": {"Vzz_1e21_V_per_m2": 0.0}, "In": {"Vzz_1e21_V_per_m2": 0.0}, "F": {"Vzz_1e21_V_per_m2": 8.07, "asymmetry": 0.0, "Vzz_axis": "along ⟨100⟩ (towards a neighbouring In)"}}}, "ground_state": {"method": "r²SCAN", "program": "dft", "energy_above_hull_meV_per_atom": 15, "magnetic_order": "none"}, "notes_on_the_results": {"notes": ["Among the atoms of F, Vzz lies along 3 different directions.", "By Löwdin's projections, F's p orbital along the axis of Vzz holds 1.81 electrons, and the two across it 1.92 each on average. These counts move charge from anions to cations, so they compare only between sites with like neighbours, and to about 0.03 electron. In our tests an imbalance of under 0.2 electron followed the gradient poorly.", "The remaining notes are on the crystal's structure and ground state.", "The crystal lies 15 meV per atom above another structure of this formula, one from OQMD in space group R-3."]}, "run_times": {"this_property": ["r²SCAN single point with electric field gradients (10 atoms, 6×6×6 k-mesh): 9 s on 4 vCPUs (Intel Xeon).", "r²SCAN single point (10 atoms, 6×6×6 k-mesh): 9 s on 4 vCPUs (Intel Xeon).", "Together these used 72 vCPU-seconds."]}}